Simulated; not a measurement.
{"formula": "BiTeCl", "space_group": "P6_3mc", "property": "the gap in a hybrid made for molecules, with unscreened exchange at long range", "method": {"name": "a long-range corrected hybrid, starting from the crystal as relaxed in r²SCAN+rVV10", "program": "dft", "settings": {"hybrid": "LC-wPBE"}, "run_in": "LC-ωPBE", "as_run": ["The DFT code calculated the crystal as relaxed in r²SCAN+rVV10, with no atom moved, in LC-ωPBE, which has no exact exchange at short range and 100% at long range, on PBE."], "in_general": "CAM-B3LYP (Yanai et al., 2004) and LC-ωPBE (Vydrov and Scuseria, 2006) lack a crystal's screening. Spin–orbit coupling and zero-point motion are left out. Allowing for those, in our tests CAM-B3LYP's gaps were 1 to 3 eV too wide in semiconductors and main-group oxides, and LC-ωPBE's 4 to 5, reaching 5 and 7 with partly filled d shells. CAM-B3LYP was within about 1 eV in alkali halides and alkaline-earth fluorides. The DFT code gives the levels and the moments. Our own scripts find the band edges, taking levels between the k-mesh's points from a like hybrid of shorter range.", "caveats": ["Spin–orbit coupling, which is left out, may narrow this gap. In our tests on 266 insulators with bismuth, pooled over methods from PBE and r²SCAN to hybrids and G₀W₀, it took 0.45 eV off the gap in the median, and up to 1.7."]}, "notes": ["The DFT code calculated the crystal as relaxed in r²SCAN+rVV10, with no atom moved, in LC-ωPBE, which has no exact exchange at short range and 100% at long range, on PBE."], "values": {"band_gap_by_LC-ωPBE_in_eV": 5.88}, "structure": {"cell": {"a": 4.257, "c": 12.628}, "sites": [["Bi", "2b", "1/3", "2/3", 0], ["Te", "2b", "1/3", "2/3", 0.3619], ["Cl", "2a", 0, 0, 0.1324]], "relaxed_in": "r²SCAN+rVV10", "starting_structure": "a calculated one from the Materials Project"}, "notes_on_the_results": {"notes": ["Band gap (LC-ωPBE): 5.88 eV, indirect, from a point near k = (0.03, 0.02, 0) to Γ. At their nearest, the two edges' k-points lie 0.09 Å⁻¹ apart. The least direct gap is 5.91 eV, at Γ. Spin–orbit coupling, which is left out, may narrow this gap. In our tests on 266 insulators with bismuth, pooled over methods from PBE and r²SCAN to hybrids and G₀W₀, it took 0.45 eV off the gap in the median, and up to 1.7. r²SCAN+rVV10's own gap is 1.51 eV, and its least direct gap is 1.53 eV. Here k is in the reciprocal axes of the conventional cell."]}, "run_times": {"this_calculation": ["LC-ωPBE single point (6 atoms, 54 k-points): 26 s on 16 vCPUs (Intel Xeon).", "The DFT code, double-range-separated hybrid single point with band energies (6 atoms, 54 k-points, bands at 2 k-points): 49 s on 16 vCPUs (Intel Xeon).", "Together these used 20 vCPU-minutes."]}}